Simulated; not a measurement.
{"formula": "La6Ni3Sn14", "space_group": "Pmm2", "property": "relaxed structure and formation energy", "method": {"name": "r²SCAN", "program": "dft", "known_error": "On alloys and other crystals with few anions or none in our tests, it missed measured formation enthalpies by 0.05 eV per atom and volumes by 1.5% on average. Its competing phases and elements may have used any of our builds. Put on one zero, their energies agreed within 0.13 meV per atom in nine of ten, but about one magnetic run in fifty ended in another state."}, "notes": ["A learned potential took the relaxation's first steps, and DFT finished it. No distortion of lower symmetry was looked for, except any that an order of spins or orbitals brings, so the crystal may be unstable against one.", "The values with spin–orbit coupling rest on a further run, with no atom moved. All the others leave it out.", "The hull is built from a list of measured and predicted phases of these elements, in the same method. Most of those were relaxed by a learned potential and then loosely by DFT, which in a few left the potential's cell as it was.", "In our tests the cohesive energies of 22 transition metals missed by 0.4 eV per atom on average, and a compound carries its elements' errors in proportion.", "The states at the Fermi level are averaged over about 0.1 eV.", "A label such as La1 counts that element's sites, in the structure's order.", "The formation energy is relative to double hcp La, ferromagnetic fcc Ni and grey Sn.", "Our list of phases has no other structure of this formula, so none was compared.", "r²SCAN puts grey tin, the reference for Sn, about 0.1 eV per atom too far below white tin, the metal (against the real difference in Mehl et al., arXiv:2010.07168). So a metal's formation energy can be about 0.1 eV too high for each Sn atom, as our fit to measured intermetallics also finds, with a wide scatter. That changes its energy above the hull only where elemental Sn is a competing phase."], "structure": {"cell": {"a": 4.592, "b": 4.64, "c": 27.792}, "sites": [["La", "1a", 0, 0, 0], ["La", "1a", 0, 0, 0.3689], ["La", "1b", 0, 0.5, 0.6843], ["La", "1c", 0.5, 0, 0.4998], ["La", "1c", 0.5, 0, 0.8689], ["La", "1d", 0.5, 0.5, 0.1826], ["Ni", "1b", 0, 0.5, 0.5563], ["Ni", "1b", 0, 0.5, 0.8126], ["Ni", "1d", 0.5, 0.5, 0.0564], ["Sn", "1a", 0, 0, 0.1895], ["Sn", "1a", 0, 0, 0.5944], ["Sn", "1a", 0, 0, 0.7743], ["Sn", "1b", 0, 0.5, 0.0946], ["Sn", "1b", 0, 0.5, 0.2777], ["Sn", "1b", 0, 0.5, 0.4656], ["Sn", "1b", 0, 0.5, 0.9029], ["Sn", "1c", 0.5, 0, 0.0945], ["Sn", "1c", 0.5, 0, 0.2769], ["Sn", "1c", 0.5, 0, 0.6841], ["Sn", "1d", 0.5, 0.5, 0.3994], ["Sn", "1d", 0.5, 0.5, 0.5945], ["Sn", "1d", 0.5, 0.5, 0.7741], ["Sn", "1d", 0.5, 0.5, 0.9662]], "relaxed_in": "r²SCAN", "before_relaxation": {"source": "a guess, made by putting other elements into another crystal's structure, and relaxing or resizing it with learned potentials", "space_group": "Pmm2", "cell": {"a": 4.609, "b": 4.629, "c": 27.843}, "sites": [["La", "1a", 0, 0, 0], ["La", "1a", 0, 0, 0.3703], ["La", "1b", 0, 0.5, 0.6846], ["La", "1c", 0.5, 0, 0.4986], ["La", "1c", 0.5, 0, 0.8703], ["La", "1d", 0.5, 0.5, 0.1823], ["Ni", "1b", 0, 0.5, 0.5563], ["Ni", "1b", 0, 0.5, 0.8129], ["Ni", "1d", 0.5, 0.5, 0.057], ["Sn", "1a", 0, 0, 0.1898], ["Sn", "1a", 0, 0, 0.5943], ["Sn", "1a", 0, 0, 0.7744], ["Sn", "1b", 0, 0.5, 0.0952], ["Sn", "1b", 0, 0.5, 0.2784], ["Sn", "1b", 0, 0.5, 0.4659], ["Sn", "1b", 0, 0.5, 0.9032], ["Sn", "1c", 0.5, 0, 0.0952], ["Sn", "1c", 0.5, 0, 0.2778], ["Sn", "1c", 0.5, 0, 0.684], ["Sn", "1d", 0.5, 0.5, 0.3997], ["Sn", "1d", 0.5, 0.5, 0.5942], ["Sn", "1d", 0.5, 0.5, 0.7745], ["Sn", "1d", 0.5, 0.5, 0.9667]]}}, "values": {"formation_energy_eV_per_atom": -0.659, "energy_above_hull_meV_per_atom": 6, "cohesive_energy_eV_per_atom": 4.28, "band_gap_eV": 0.0, "states_at_fermi_level_per_eV_per_atom": 0.38, "unenhanced_sommerfeld_coefficient_mJ_per_K2_per_mol_of_atoms": 0.9, "density_g_per_cm3": 7.49, "volume_Å3_per_atom": 25.75, "magnetic_order": "none", "formation_energy_with_spin_orbit_eV_per_atom": -0.66, "band_gap_with_spin_orbit_eV": 0.0, "states_at_fermi_level_with_spin_orbit_per_eV_per_atom": 0.38, "dimensions_of_bonding": 3, "is_polar": true, "nearest_neighbours_Å": {"Ni–Sn": 2.51, "Sn–Sn": 2.89, "La–Sn": 3.26}, "neighbours": {"La1, La4 and La5": "10 Sn at 3.40 to 3.63 Å and 4 Ni at 3.62 Å", "La2": "10 Sn (4 at 3.37, 4 at 3.44 and 2 at 3.55 Å)", "La3": "12 Sn (4 at 3.26, 4 at 3.39 and 4 at 3.41 Å) and 2 Ni at 3.56 and 3.57 Å", "La6": "12 Sn at 3.27 to 3.50 Å and 1 Ni at 3.51 Å", "Ni1, Ni2 and Ni3": "5 Sn at 2.51 to 2.55 Å and 5 La at 3.51 to 3.62 Å", "Sn1 and Sn10": "4 La at 3.26 to 3.27 Å and 8 Sn at 3.34 to 3.51 Å [cuboctahedron]", "Sn2, Sn3, Sn4, Sn8, Sn12 and Sn13": "2 Ni at 2.53 to 2.55 Å (130 to 131° apart), 6 Sn at 3.26 to 3.51 Å and 4 La at 3.35 to 3.51 Å", "Sn5 and Sn9": "6 Sn at 3.26 to 3.38 Å and 4 La at 3.44 to 3.50 Å", "Sn6, Sn7 and Sn14": "1 Ni at 2.51 to 2.52 Å, 2 Sn at 2.89 to 2.94 Å and 6 La at 3.40 to 3.56 Å", "Sn11": "2 Sn at 2.94 Å (103° apart) and 6 La (4 at 3.37 and 2 at 3.63 Å)"}, "lowest_mixture_of_other_formulas": [{"formula": "La3Ni2Sn7", "space_group": "Cmmm", "share_of_atoms": 0.696, "formation_energy_eV_per_atom": -0.664, "structure_is_from": "the Materials Project"}, {"formula": "La2Sn5", "space_group": "Cmmm", "share_of_atoms": 0.203, "formation_energy_eV_per_atom": -0.641, "structure_is_from": "the Materials Project"}, {"formula": "La2NiSn4", "space_group": "Amm2", "share_of_atoms": 0.101, "formation_energy_eV_per_atom": -0.716, "structure_is_from": "the Materials Project"}], "energy_above_that_mixture_meV_per_atom": 6}, "notes_on_the_results": {"notes": ["The relaxed crystal is itself among the listed phases, one built by analogy with a form of Pr₆Ni₃Sn₁₄.", "No lower state came from starting with parallel or opposed spins."]}, "run_times": {"relaxation_and_ground_state": ["The learned potential PET-OMat, first guess at the structure, which DFT may not use (23 atoms): 10 s on 4 vCPUs (AMD EPYC).", "r²SCAN single point, 4 runs (23 atoms): from 71 s (60 k-points, light settings) to 4.8 min (25 k-points, spin-polarised) on 4 vCPUs (Intel Xeon), summing to 10 min.", "r²SCAN single point, 11 runs: from 24 s (23 atoms, 60 k-points, spin-polarised, light settings) to 1.8 min (46 atoms, 32 k-points, spin-polarised, light settings) on 16 vCPUs, summing to 9.8 min.", "r²SCAN relaxation (23 atoms, 70 k-points, 5 steps): 55 s on 16 vCPUs (Intel Xeon).", "r²SCAN single point with band energies (23 atoms, 72 k-points, bands at 90 k-points): 1.9 min on 16 vCPUs (Intel Xeon).", "r²SCAN single point with density of states (23 atoms, 50 k-points, 400-point k-mesh for the density of states): 63 s on 16 vCPUs (Intel Xeon).", "r²SCAN+SOC single point with density of states (23 atoms, 50 k-points, 400-point k-mesh for the density of states): 2.5 min on 16 vCPUs (AMD EPYC).", "Together these used 5.0 vCPU-hours."]}}